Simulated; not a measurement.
{"formula": "LaCrSi", "space_group": "Pnma", "property": "orbital make-up of the electronic states", "method": {"name": "r²SCAN, with Löwdin's projections of the states", "program": "our DFT code", "known_error": "In our tests on 61 crystals, our DFT code and VASP agreed within 0.05 eV on a centre and 1 point on a share nine times in ten, but another choice of orbitals often changes a share by 10 to 60% of itself, and typically moves a centre by 0.1 eV, or by 0.3 for an early metal's d and 0.7 for a metal's p."}, "notes": ["Our DFT code projects the states on free atoms' orbitals, made orthogonal by Löwdin's method, and our own script averages over energy, so counts and shares are approximate.", "A shell's centre is the mean energy of the middle 80% of its filled states, over all its element's atoms, and its marks are the means around their 10% and 90% points. Its count includes its share of the bonds, so a formally empty shell has one too.", "The shares of the highest filled and the lowest empty state are means over any states that are degenerate with them. Those within 0.3 eV can differ, since a flatter band nearby can outweigh that state.", "The rest of the states lies in shells that aren't named, such as most elements' outer s, or in no orbital, as between the atoms. Most metals' empty p shells aren't projected on, so their neighbours' counts and shares take in part of that weight.", "The d shell of La is wide enough to take in part of the neighbours' states, so its weight in the filled states can be too high.", "The f shell of La is empty in the free atom, so its count is mixed in from other states, and its weight in the filled states depends much on the projection.", "r²SCAN puts the empty f levels of La too low, so their share of the lowest empty states can be too high.", "The remaining notes are on the crystal's structure and ground state.", "r²SCAN puts the magnetic metals Cr, Fe and Co too low in energy beside many of their compounds, so one that has been made can seem unstable, most of all where that element is among its competing phases.", "r²SCAN can choose the wrong magnetic order, or give one to a crystal that really has none."], "caution": "The crystal's structure or ground state is in some doubt; see the notes after the results.", "structure": {"cell": {"a": 7.505, "b": 4.491, "c": 7.83}, "sites": [["La", "4c", 0.002, 0.25, 0.1937], ["Cr", "4c", 0.1538, 0.25, 0.5711], ["Si", "4c", 0.2991, 0.25, 0.8977]], "relaxed_in": "r²SCAN", "starting_structure": "a guess, made by putting other elements into a known structure and scaling its cell"}, "values": {"filled_shells": {"La 5d": {"electrons_per_atom": 2.3, "centre_eV": -2.24, "lower_mark_eV": -6.3, "upper_mark_eV": -0.6}, "La 4f": {"electrons_per_atom": 0.2, "centre_eV": -1.5, "lower_mark_eV": -3.9, "upper_mark_eV": -0.4}, "Cr 3d": {"electrons_per_atom": 4.9, "centre_eV": -1.98, "lower_mark_eV": -3.3, "upper_mark_eV": -0.8}, "Si 3p": {"electrons_per_atom": 3.2, "centre_eV": -2.18, "lower_mark_eV": -3.8, "upper_mark_eV": -0.7}}, "shares_within_0.3_eV_of_the_valence_band_top_percent": {"La 5d": 33, "Cr 3d": 32, "Si 3p": 22, "La 4f": 5, "the rest": 8}, "shares_within_0.3_eV_of_the_conduction_band_bottom_percent": {"La 5d": 46, "Cr 3d": 24, "Si 3p": 13, "La 4f": 6, "the rest": 10}, "shares_of_the_highest_filled_state_percent": {"Cr 3d": 37, "La 5d": 27, "Si 3p": 20, "La 4f": 7, "the rest": 9}, "shares_of_the_lowest_empty_state_percent": {"La 5d": 32, "Cr 3d": 28, "Si 3p": 24, "La 4f": 9, "the rest": 7}}, "ground_state": {"method": "r²SCAN", "program": "our DFT code", "energy_above_hull_meV_per_atom": 44, "magnetic_order": "antiferromagnetic"}, "notes_on_the_results": {"notes": ["Energies are from the valence-band top, and states are counted down to −12 eV, or −17 for La 5d, Cr 3d and Si 3p. A shell may have gaps between its marks, so its centre is a mean and needn't be a level. Weight in a distant band can pull a mark far out, and the centre too.", "The remaining notes are on the crystal's structure and ground state.", "Another structure of this formula, one built by analogy with a form of LaMnSi, in space group P4/nmm, lies 29 meV per atom below the crystal.", "Calculated moments can open a gap as narrow as this crystal's in one that is really a metal, as r²SCAN's do in TaSe₂, though a real gap may also be wider."]}, "run_times": {"this_property": ["Our DFT code, r²SCAN single point with density of states (12 atoms, 112 k-points, 728-point k-mesh for the density of states, spin-polarised): 95 s on 16 vCPUs (AMD EPYC)."]}}